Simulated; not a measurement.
{"material": "amorphous SiO₂/largely crystalline HfO₂ with an oxide layer of 75% V and 25% Y", "family": "dipole layers between amorphous silica and largely crystalline hafnia", "design": {"dopant": "V", "codopant": "Y", "share": 25}, "added_cations_1e14_per_cm2": {"V": 5.44, "Y": 1.81}, "method": "Learned potentials made this structure. NEP89 quenched the two films, and PET-MAD relaxed them, and then, with every mass set to 25 u, melted the middle of the stack at 5000 K, held it at 3200 K for 4.5 ps, cooled it to 1400 K in 9 ps and then to 100 K, and relaxed it. r²SCAN at 500 eV (PAW, Γ point, dipole correction) then relaxed it for up to 12 steps, towards 0.12 eV/Å. Atoms tagged 0 stayed where the potentials put them, and those tagged 2 moved as one body. The undoped stacks' and crystalline oxides' values were calculated beforehand in the DFT code, with the same PAW files. A threshold shift is the vacuum step of a blank, which is the same stack with a layer of HfO₂, less this stack's.", "check_against_measurements": "This method missed its check: for six elements, differences between mean shifts were 0.32 V off, where 0.25 was allowed and predicting no change gives 0.44. That supports a large change's direction, and not its size. The other quantities are unchecked. No measured shift was compared for V. Measured with Y alone, in other stacks: −0.14 V for 0.1 nm of its oxide, and −0.22 V for 0.7 nm (Zheng et al., IEEE Transactions on Electron Devices, 2022).", "limits": "There is no silicon channel, gate metal or fixed charge, and the layer was put at the interface by hand. The potentials have no explicit long-range electrostatics. PET-MAD's energies favour large dipoles more than r²SCAN's do, so it probably exaggerates differences between layers. The slab's free faces can set its gap. The melt's height is fixed by an assumed volume for each oxide, which the added thickness mostly repeats.", "note": "This is one small glass. Its step scatters from glass to glass by 0.6 to 1.2 V, depending on the layer, so only the mean of many is a prediction. A state's shares are as the DFT code divides it among the atoms, and another division would give other shares.", "zero_of_the_shifts": "The blank only adds HfO₂ to HfO₂, which should shift nothing, yet its vacuum step lies 0.26 ± 0.05 V from that of the stack with no layer, for an unknown cause. So the zero of these shifts is unsure by about that much, and those from the blank were mostly more negative than the measured ones.", "threshold_shift_of_all_cells_V": {"mean": -0.318, "standard_error": 0.074, "cells": 126, "mean_from_the_stack_with_no_layer": -0.05}, "r2SCAN": {"vacuum_step_hafnia_less_silica_eV": -1.1, "slab_gap_eV": 1.884, "highest_filled_state_shares": {"O": 0.95, "Si": 0.0, "Hf": 0.03, "V": 0.01, "Y": 0.01}, "lowest_empty_state_shares": {"O": 0.24, "Si": 0.0, "Hf": 0.02, "V": 0.73, "Y": 0.0}, "threshold_shift_V": -0.729, "largest_force_left_eV_per_angstrom": 0.09, "dopants": {"V": {"effective_coordination_number": 3.97, "oxygen_bond_angstrom": 1.729, "share_of_its_oxygens_on_Si": 0.17, "share_of_its_oxygens_on_Hf": 0.65}, "Y": {"effective_coordination_number": 3.55, "oxygen_bond_angstrom": 2.158, "share_of_its_oxygens_on_Si": 0.25, "share_of_its_oxygens_on_Hf": 0.62}}, "Si_O_Si_bridges": 45, "oxygens_on_one_Si": 6, "O_O_bonds": 0}, "structure_from_the_learned_potentials": {"cell_angstrom": [10.5, 10.5, 30.0], "elements": "O O Si O O Si O O O O Si Si O Si O O Si Si Si O Si O O O Si Si O O O O Si Si O O O O Si O O O O O Si O Si Si O Si O O O O Si O O O O O O O O Si O Si Si Si O O Si O O O O O Hf O O O O O O Hf Hf Hf Hf O Hf Hf O O O O O O O Hf O Hf O O O O O O Hf O Hf Hf O O Hf O Hf O O O O O Hf Hf Hf O O Hf O O O Hf O O O Hf Hf O O Hf O O O O Hf Hf O O V O O Y O V O O O O V O O O V Y O O V V O O O O O O", "tags": "10011100110111100111001010010100011010000001010000110001011001111111010121122121211112211111222221211221122211222122111111112222111221221211222211111111111111111111111111", "positions_angstrom": [[1.928, 5.771, 11.701], [4.109, 6.675, 7.495], [1.584, 4.051, 8.018], [10.464, 2.016, 11.01], [7.054, 6.068, 11.432], [4.0, 2.082, 11.814], [2.352, 7.379, 5.742], [8.678, 5.124, 7.635], [4.015, 2.028, 10.175], [8.656, 3.353, 9.664], [1.629, 8.667, 6.462], [7.042, 5.905, 13.098], [0.424, 10.375, 12.525], [0.99, 8.563, 9.633], [3.971, 8.663, 12.492], [1.655, 8.47, 8.088], [7.398, 9.168, 8.551], [3.305, 9.679, 11.388], [9.403, 3.258, 11.093], [8.217, 3.075, 12.222], [3.836, 0.393, 6.32], [2.869, 3.189, 7.55], [0.985, 1.083, 17.631], [0.127, 3.354, 7.854], [3.324, 5.135, 12.177], [7.943, 5.652, 6.271], [7.91, 9.407, 5.451], [10.498, 9.878, 9.921], [6.96, 10.434, 7.631], [2.093, 8.828, 10.798], [5.672, 6.67, 7.915], [6.789, 10.482, 6.01], [5.194, 10.15, 5.77], [4.263, 9.855, 10.107], [3.237, 0.649, 12.154], [5.534, 3.272, 6.676], [10.167, 0.391, 11.243], [0.074, 8.82, 5.974], [6.182, 8.06, 8.61], [6.534, 6.389, 6.583], [7.602, 4.289, 5.399], [2.514, 9.981, 6.068], [3.943, 3.288, 6.32], [5.52, 2.031, 12.511], [9.007, 8.393, 6.177], [7.173, 10.434, 11.011], [3.984, 0.674, 7.925], [2.973, 6.073, 6.489], [8.116, 2.613, 7.302], [3.692, 1.853, 5.566], [1.001, 6.893, 20.131], [1.611, 4.527, 9.561], [9.042, 3.619, 8.15], [3.614, 4.779, 5.666], [7.008, 1.477, 5.366], [4.468, 5.67, 11.148], [8.846, 6.849, 5.624], [3.327, 3.492, 12.257], [0.427, 7.031, 9.94], [8.65, 8.45, 7.775], [5.913, 5.393, 8.883], [4.681, 0.759, 9.416], [10.115, 4.717, 11.24], [0.836, 5.558, 10.558], [6.595, 3.247, 12.251], [5.916, 5.28, 10.514], [8.547, 0.553, 11.52], [6.16, 3.713, 10.76], [7.038, 2.917, 6.136], [7.737, 9.244, 10.091], [1.665, 5.462, 7.24], [6.253, 0.828, 9.984], [0.45, 5.974, 24.628], [6.408, 9.826, 12.334], [0.445, 2.611, 19.303], [8.09, 7.716, 22.619], [5.37, 0.72, 22.814], [3.884, 6.429, 16.516], [8.135, 2.464, 24.574], [0.947, 1.18, 20.503], [0.445, 2.474, 24.633], [2.763, 7.759, 20.483], [8.698, 0.626, 20.336], [5.502, 6.062, 18.432], [2.87, 1.684, 16.856], [0.443, 9.477, 24.634], [6.842, 4.215, 24.201], [8.406, 7.857, 20.299], [7.253, 9.778, 20.001], [6.92, 0.934, 17.33], [9.267, 1.6, 18.645], [3.919, 7.766, 18.815], [8.09, 4.213, 22.616], [8.134, 9.461, 24.58], [5.369, 4.22, 22.811], [1.592, 7.726, 24.205], [0.12, 0.722, 22.817], [7.948, 4.099, 20.456], [2.84, 7.731, 22.618], [6.51, 7.387, 19.769], [1.926, 9.518, 19.565], [8.09, 0.712, 22.621], [5.369, 7.723, 22.813], [2.238, 1.137, 15.167], [2.911, 0.795, 20.448], [0.118, 7.725, 22.818], [4.254, 2.471, 23.1], [6.841, 7.716, 24.204], [4.871, 0.624, 19.311], [9.048, 5.953, 20.928], [1.59, 0.725, 24.208], [8.139, 5.96, 24.574], [9.506, 2.47, 23.102], [3.968, 2.476, 21.043], [5.693, 2.468, 24.628], [2.886, 9.476, 24.578], [9.309, 2.528, 21.004], [2.724, 8.401, 14.933], [3.102, 4.174, 20.365], [8.822, 1.397, 16.687], [4.011, 8.609, 16.554], [0.957, 5.35, 17.893], [9.712, 9.614, 18.65], [5.496, 9.132, 19.276], [2.841, 4.223, 22.615], [2.891, 5.975, 24.569], [2.888, 2.478, 24.577], [9.508, 5.969, 23.102], [4.896, 2.643, 17.581], [2.543, 2.457, 18.977], [3.807, 6.027, 20.963], [9.504, 9.472, 23.106], [6.839, 0.715, 24.205], [5.808, 8.517, 17.42], [5.697, 5.969, 24.625], [4.258, 5.972, 23.096], [2.806, 3.796, 16.282], [0.12, 4.22, 22.817], [9.381, 4.266, 19.007], [9.501, 9.4, 21.074], [1.595, 4.223, 24.203], [4.253, 9.472, 23.104], [5.692, 9.468, 24.632], [2.84, 0.729, 22.622], [5.471, 8.774, 13.356], [6.787, 5.646, 17.079], [6.265, 4.459, 13.298], [8.619, 5.295, 16.124], [6.243, 4.768, 19.747], [0.805, 9.849, 18.198], [3.551, 5.033, 18.535], [5.152, 9.341, 14.878], [3.586, 10.366, 17.264], [1.413, 6.003, 15.648], [2.058, 6.919, 14.318], [9.305, 6.918, 18.615], [4.04, 9.418, 20.954], [1.217, 8.829, 16.989], [5.934, 1.726, 18.481], [0.935, 10.016, 14.532], [3.37, 5.858, 13.634], [1.144, 4.284, 20.262], [10.475, 5.8, 19.228], [2.628, 5.298, 16.925], [8.284, 5.932, 14.082], [6.084, 7.191, 13.549], [8.864, 3.207, 16.069], [0.78, 7.531, 13.552], [9.637, 0.166, 15.499], [7.022, 2.249, 19.789]]}, "structure_after_r2SCAN": {"cell_angstrom": [10.5, 10.5, 30.0], "elements": "O O Si O O Si O O O O Si Si O Si O O Si Si Si O Si O O O Si Si O O O O Si Si O O O O Si O O O O O Si O Si Si O Si O O O O Si O O O O O O O O Si O Si Si Si O O Si O O O O O Hf O O O O O O Hf Hf Hf Hf O Hf Hf O O O O O O O Hf O Hf O O O O O O Hf O Hf Hf O O Hf O Hf O O O O O Hf Hf Hf O O Hf O O O Hf O O O Hf Hf O O Hf O O O O Hf Hf O O V O O Y O V O O O O V O O O V Y O O V V O O O O O O", "tags": "10011100110111100111001010010100011010000001010000110001011001111111010121122121211112211111222221211221122211222122111111112222111221221211222211111111111111111111111111", "positions_angstrom": [[1.94, 5.74, 11.73], [4.109, 6.675, 7.495], [1.584, 4.051, 8.018], [10.493, 2.035, 10.98], [7.086, 6.05, 11.41], [4.033, 2.083, 11.82], [2.352, 7.379, 5.742], [8.678, 5.124, 7.635], [4.037, 2.028, 10.179], [8.66, 3.361, 9.666], [1.629, 8.667, 6.462], [7.096, 5.903, 13.074], [0.485, 10.42, 12.507], [1.018, 8.562, 9.637], [4.033, 8.667, 12.475], [1.655, 8.47, 8.088], [7.398, 9.168, 8.551], [3.35, 9.681, 11.378], [9.422, 3.265, 11.085], [8.243, 3.066, 12.219], [3.836, 0.393, 6.32], [2.869, 3.189, 7.55], [1.117, 1.17, 17.55], [0.127, 3.354, 7.854], [3.359, 5.132, 12.178], [7.943, 5.652, 6.271], [7.91, 9.407, 5.451], [10.534, 9.878, 9.926], [6.96, 10.434, 7.631], [2.142, 8.829, 10.781], [5.672, 6.67, 7.915], [6.789, 10.482, 6.01], [5.194, 10.15, 5.77], [4.309, 9.862, 10.101], [3.275, 0.644, 12.151], [5.534, 3.272, 6.676], [10.214, 0.412, 11.228], [0.074, 8.82, 5.974], [6.182, 8.06, 8.61], [6.534, 6.389, 6.583], [7.602, 4.289, 5.399], [2.514, 9.981, 6.068], [3.943, 3.288, 6.32], [5.549, 2.037, 12.52], [9.007, 8.393, 6.177], [7.216, 10.459, 10.984], [3.984, 0.674, 7.925], [2.973, 6.073, 6.489], [8.116, 2.613, 7.302], [3.692, 1.853, 5.566], [1.116, 6.97, 20.047], [1.622, 4.528, 9.563], [9.042, 3.619, 8.15], [3.614, 4.779, 5.666], [7.008, 1.477, 5.366], [4.482, 5.662, 11.129], [8.846, 6.849, 5.624], [3.362, 3.49, 12.27], [0.467, 7.033, 9.96], [8.65, 8.45, 7.775], [5.913, 5.393, 8.883], [4.705, 0.769, 9.408], [10.125, 4.727, 11.24], [0.858, 5.556, 10.569], [6.623, 3.25, 12.25], [5.934, 5.272, 10.506], [8.592, 0.562, 11.497], [6.176, 3.707, 10.762], [7.038, 2.917, 6.136], [7.76, 9.252, 10.082], [1.665, 5.462, 7.24], [6.285, 0.851, 9.967], [0.547, 6.02, 24.562], [6.456, 9.854, 12.307], [0.548, 2.689, 19.217], [8.187, 7.761, 22.553], [5.467, 0.766, 22.748], [3.991, 6.498, 16.462], [8.232, 2.51, 24.508], [1.026, 1.218, 20.396], [0.542, 2.52, 24.567], [2.878, 7.814, 20.416], [8.872, 0.659, 20.228], [5.598, 6.101, 18.424], [3.0, 1.768, 16.776], [0.54, 9.523, 24.568], [6.939, 4.261, 24.135], [8.492, 7.887, 20.283], [7.406, 9.826, 19.91], [6.992, 0.963, 17.277], [9.372, 1.692, 18.536], [4.034, 7.826, 18.749], [8.187, 4.259, 22.55], [8.231, 9.506, 24.513], [5.466, 4.266, 22.745], [1.689, 7.771, 24.139], [0.217, 0.768, 22.751], [8.068, 4.138, 20.387], [2.937, 7.777, 22.552], [6.598, 7.435, 19.751], [2.057, 9.579, 19.474], [8.187, 0.758, 22.555], [5.466, 7.769, 22.747], [2.353, 1.226, 15.097], [3.006, 0.857, 20.386], [0.214, 7.771, 22.752], [4.351, 2.516, 23.034], [6.938, 7.761, 24.138], [4.97, 0.682, 19.26], [9.174, 5.99, 20.868], [1.687, 0.771, 24.142], [8.236, 6.005, 24.508], [9.602, 2.515, 23.036], [4.062, 2.528, 20.978], [5.79, 2.514, 24.562], [2.983, 9.522, 24.512], [9.427, 2.574, 20.924], [2.87, 8.467, 14.899], [3.189, 4.228, 20.307], [8.874, 1.433, 16.607], [4.144, 8.666, 16.533], [1.077, 5.417, 17.835], [9.854, 9.745, 18.571], [5.627, 9.198, 19.247], [2.938, 4.269, 22.549], [2.988, 6.021, 24.503], [2.985, 2.524, 24.511], [9.604, 6.015, 23.036], [5.015, 2.735, 17.559], [2.646, 2.526, 18.921], [3.908, 6.082, 20.891], [9.6, 9.518, 23.039], [6.936, 0.761, 24.139], [5.937, 8.602, 17.39], [5.794, 6.014, 24.559], [4.355, 6.018, 23.03], [2.926, 3.868, 16.23], [0.216, 4.266, 22.751], [9.486, 4.333, 18.916], [9.622, 9.418, 21.002], [1.692, 4.268, 24.137], [4.35, 9.518, 23.038], [5.789, 9.514, 24.566], [2.937, 0.775, 22.556], [5.546, 8.783, 13.322], [6.872, 5.689, 17.067], [6.308, 4.466, 13.295], [8.69, 5.333, 16.095], [6.347, 4.804, 19.723], [0.948, 9.943, 18.107], [3.648, 5.097, 18.483], [5.29, 9.381, 14.838], [3.705, 10.443, 17.17], [1.516, 6.101, 15.612], [2.177, 6.999, 14.284], [9.405, 6.991, 18.572], [4.147, 9.471, 20.894], [1.317, 8.913, 16.884], [6.039, 1.787, 18.437], [1.043, 10.084, 14.513], [3.456, 5.881, 13.618], [1.237, 4.354, 20.195], [10.583, 5.871, 19.163], [2.742, 5.369, 16.873], [8.348, 5.942, 14.044], [6.137, 7.194, 13.513], [8.937, 3.251, 16.013], [0.908, 7.644, 13.524], [9.738, 0.199, 15.46], [7.155, 2.293, 19.721]]}, "run_times": ["melt and quench of 2 cells with the learned potential PET-MAD, 64 runs (170 atoms): 2,615 to 6,395 s each on 4 vCPUs (AMD EPYC, Intel Xeon).", "r²SCAN relaxation, 128 runs (170 atoms): 99 to 728 s each on 16 vCPUs (AMD EPYC, Intel Xeon).", "HSE06 single point, 4 runs (170 atoms): 606 to 1,028 s each on 16 vCPUs (AMD EPYC, Intel Xeon)."]}